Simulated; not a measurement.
{"formula": "La3Cu3Bi4", "space_group": "I-43d", "property": "point defect", "of": {"defect": "Bi vacancy"}, "method": {"name": "r²SCAN+rVV10 supercell at one k-point, searched from several starting structures in PBEsol, corrected for its size, and set against HSE06's band edges", "program": "VASP 6.6.1, with our DFT code for the band edges and the permittivity, and pydefect 0.10.1 for the correction", "known_error": "Seven anion vacancies' levels were 0.6 eV from measured ones on average; formation energies were 0.5 eV off for Schottky and Frenkel pairs, nearly all in halides, and a like calculation of neutral oxygen vacancies was 0.8 eV off."}, "notes": ["Charges from +3 to −3 were calculated, in a supercell of 60 atoms whose images lie 10.0 Å apart. There, at one mean-value k-point, away from Γ, VASP relaxed 20 defect structures with PBEsol, and then, with r²SCAN+rVV10, the best at each charge that the defect held. A relaxation stops, often at its first step in the second functional, once it is predicted to gain under 4 meV more in the first or 8 meV in the second, and that gain is counted. One that runs out of steps may have up to 50 meV left. The size correction (after Kumagai and Oba) uses a static permittivity of 28, from our DFT code's perturbation theory with r²SCAN. That functional gives this crystal a direct gap of only 0.49 eV, so the permittivity is a rough one, from a coarse k-mesh that avoids the points of high symmetry.", "The remaining notes are on the crystal's structure and ground state.", "The ground state's band edges weren't searched for again with spin–orbit coupling, so its gap with that may be too wide. The ground state's two gaps alone don't show whether spin–orbit coupling has inverted the bands.", "With spin–orbit coupling a gap in r²SCAN+rVV10 is usually too narrow, unless the bands are inverted, so it needn't be nearer the real one than the gap without."], "caution": "Some of these results are doubtful; see the notes after them.", "values": {"host_band_gap_eV": 0.54, "stable_charges": [0, -1], "transition_levels": [{"charges": "0/-1", "above_valence_band_eV": 0.17, "below_conduction_band_eV": 0.36, "kind": "probably a shallow acceptor"}], "formation_energy_with_fermi_level_at_valence_band_top_eV": {"+3": 3.0, "0": 2.4, "-1": 2.57, "-2": 3.44, "-3": 4.5}, "formation_energy_with_fermi_level_in_mid_gap_eV": 2.3, "growth_for_these_energies": {"favours_the_defect": "most", "chemical_potentials_from_elements_at_0_K_eV": {"Bi": -0.05}, "in_equilibrium_with": ["the phases into which the crystal would decompose, in its place", "solid LaBi₂ from our own calculations", "solid LaBi from the Materials Project"]}, "unpaired_electrons": {"0": 1, "-1": 0}}, "structure": {"cell": {"a": 10.024}, "sites": [["La", "12a", 0.375, 0, 0.25], ["Cu", "12b", 0.875, 0, 0.25], ["Bi", "16c", 0.0805, 0.0805, 0.0805]], "relaxed_in": "r²SCAN+rVV10", "starting_structure": "a calculated one from the Materials Project"}, "ground_state": {"method": "r²SCAN+rVV10", "program": "our DFT code", "energy_above_hull_meV_per_atom": 8, "magnetic_order": "none"}, "notes_on_the_results": {"notes": ["Aligned by the mean electrostatic potential, HSE06's valence-band top lies 0.10 eV below r²SCAN+rVV10's, and its conduction-band bottom level with r²SCAN+rVV10's, whose gap is 0.43 eV with the supercell's settings. These values leave out spin–orbit coupling, which narrows the ground state's gap by 0.21 eV. Unless it is said below, a deep level stays put while those edges move, so its depth changes by that edge's shift.", "At a charge of 0 the hole has a wide orbital made of the band's own states, so that hole's energy is counted from the valence-band top, and moves with it from r²SCAN to HSE06.", "At a charge of 0, with one unpaired electron and 45% of the atoms' spin on three Cu and five La, one Cu atom nearby moves 3.2 Å, into the empty site, and then has 2 Cu at 2.49 to 2.52 Å and 4 La at 2.97 to 3.44 Å. At a charge of −1, one Cu atom nearby moves 3.2 Å, into the empty site, and then has 2 Cu at 2.43 to 2.50 Å and 4 La at 2.91 to 3.46 Å.", "At a charge of +3 it or the atoms near it can rearrange, but the best such structure that was found misses being stable by 0.60 eV where it comes nearest: its 3 nearest Cu (at first 2.79 Å away) move about 0.2 Å outwards.", "These energies put the crystal 8 meV per atom above its competing phases of other formulas, which is within the functional's error, so it is taken as level with them, which narrows the chemical potentials' range or fixes them.", "The following capture's numbers are only for information, and aren't settled, since a carrier has a wide orbital, which so small a cell confines. At a charge of 0 the defect can capture an electron from the conduction-band bottom, which frees 0.36 eV. The atoms then move, by 1.7 amu^½ Å in mass-weighted distance, and give 0.06 eV to phonons, so the emission peaks at 0.30 eV. They relax too little within the cell for the phonons' energy to be told from noise, but by a classical estimate the band is 0.14 eV wide at half its height at 300 K. As it came, that energy is 15 meV, for a Huang–Rhys factor of 4.1, which is only for information. The two states' parabolas cross 0.35 eV up, which is the classical barrier to capture without light. Any error in HSE06's gap passes into these energies.", "Much of the conduction-band bottom lies on La, whose 4f levels r²SCAN+rVV10 misplaces, so the defect's levels are less sure than usual.", "These further numbers aren't settled. A state at a charge of +1 isn't counted, since a carrier is too loosely held for this method to be trusted on its energy. If it is counted, then by r²SCAN+rVV10's own states, at +3, +2, +1, 0, −1, −2 and −3, (+1/0) lies 0.01 eV above the valence-band top. A carrier in a wide orbital is counted from its band edge there, and moves with it from r²SCAN to HSE06. The energy of so spread a hole depends on the cell. At its one k-point, the perfect crystal's highest filled level lies 0.14 eV below the valence-band top.", "With the Fermi level at the valence-band top, the formation energy is 2.79 eV at a charge of +2. By these runs that charge is never stable, and in a larger cell the defect may not keep it.", "The level (0/−1) is probably shallow, since nearly all of its depth is the correction for the cell's size. At a charge of −2 and −3, where it isn't stable, the last carriers may be the band's own, which only so small a cell holds near the defect. At a charge of 0 and −1 it has in effect become Cu on Bi's site beside a vacancy of Cu. No barrier to that change was calculated, so a plain vacancy may persist, with other levels. Only the nearest neighbours are listed, so longer bonds may be left out.", "The remaining notes are on the crystal's structure and ground state.", "In r²SCAN+rVV10, a gap as narrow as this crystal's is often half the real one, or less."]}, "run_times": {"this_property": ["Our DFT code, r²SCAN single point, 2 runs (20 atoms): 20 s (3×3×3 k-mesh) and 39 s (5×5×5 k-mesh) on 4 vCPUs (AMD EPYC).", "Our DFT code, r²SCAN single point with band energies (20 atoms, 4×4×4 k-mesh, bands at 20 k-points): 22 s on 16 vCPUs (AMD EPYC).", "Our DFT code, r²SCAN single point with band energies, 2 runs (20 atoms): 52 s (4×4×4 k-mesh, bands at 9 k-points) and 57 s (32 k-points, bands at 4 k-points) on 4 vCPUs.", "Our DFT code, HSE06 single point with band energies (20 atoms, 3×3×3 k-mesh, bands at 1 k-point): 3.3 min on 16 vCPUs (AMD EPYC).", "Our DFT code, r²SCAN DFPT permittivity and Born charges with their ground state (20 atoms, 3×3×3 k-mesh): 76 s on one H100 GPU.", "Our DFT code, r²SCAN DFPT Γ-point phonons with their ground state (20 atoms, 3×3×3 k-mesh): 2.3 min on one H100 GPU.", "pydefect, finite-size charge corrections, 26 runs: 2 to 3 s each on 4 vCPUs, summing to 59 s.", "Its runs, timed or not, include those on the perfect crystal, and any on an element, but not those behind its hull of competing phases."]}}